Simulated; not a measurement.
{"formula": "La3GaO6", "space_group": "Cmc2_1", "property": "point defect", "of": {"defect": "interstitial O"}, "method": {"name": "HSE06 supercell at one k-point, with the atoms held where r²SCAN left them after a search in PBEsol, and corrected for its size", "program": "VASP 6.6.1, with our DFT code for the band gap and the permittivities, and pydefect 0.10.1 for the correction", "known_error": "This sort of defect wasn't checked systematically, but donors' levels deeper than 0.1 eV were 0.3 eV from measured ones on average, and anion vacancies' 0.5 eV."}, "notes": ["Charges from +2 to −2 were calculated, in a supercell of 60 atoms whose images lie 9.5 Å apart. There, at one mean-value k-point, away from Γ, VASP relaxed 20 defect structures with PBEsol, and then, with r²SCAN, the best at each charge that the defect held. A relaxation stops, often at its first step in the second functional, once it is predicted to gain under 4 meV more in the first or 8 meV in the second, and that gain is counted. One that runs out of steps may have up to 50 meV left. The size correction (after Kumagai and Oba) uses a static permittivity of 16.4 to 18.5 by axis.", "Only its likeliest places were calculated, so a lower one may have been missed. Only the nearest neighbours are listed, so longer bonds may be left out.", "The remaining notes are on the crystal's structure and ground state.", "The gap in r²SCAN is typically 20 to 30% too narrow, by our tests."], "caution": "Some of these results are doubtful; see the notes after them.", "structure": {"cell": {"a": 9.404, "b": 11.829, "c": 5.684}, "sites": [["La", "4a", 0, 0.1053, 0], ["La", "8b", 0.1937, 0.3929, 0.0375], ["Ga", "4a", 0, 0.3085, 0.5752], ["O", "4a", 0, 0.286, 0.2537], ["O", "4a", 0, 0.4547, 0.6992], ["O", "8b", 0.1516, 0.2402, 0.7365], ["O", "8b", 0.159, 0.0114, 0.2719]], "relaxed_in": "r²SCAN", "starting_structure": "a calculated one from the Materials Project"}, "values": {"host_band_gap_eV": 5.48, "stable_charges": [2, 0, -2], "transition_levels": [{"charges": "+2/0", "above_valence_band_eV": 0.92, "below_conduction_band_eV": 4.56}, {"charges": "0/-2", "above_valence_band_eV": 2.51, "below_conduction_band_eV": 2.97}]}, "ground_state": {"method": "r²SCAN", "program": "our DFT code", "energy_above_hull_meV_per_atom": 0, "magnetic_order": "none"}, "notes_on_the_results": {"notes": ["VASP then ran HSE06 on five of the defect's structures and on the perfect cell, with the atoms held. Those are the states that were stable in r²SCAN or might become so, and the hybrid hasn't tested any other charge. The valence-band top is the perfect cell's highest level, moved by r²SCAN's step from its k-point to the true top, and the gap of 5.5 eV is HSE06's by our DFT code.", "As the Fermi level rises through the gap, the defect's charge goes from +2 to 0, then −2. (+2/0) lies 0.92 eV above the valence-band top and 4.56 eV below the conduction-band bottom. It takes more than one electron at once (negative U), and there the charge +1 lies 0.15 eV higher. (0/−2) lies 2.51 eV above the valence-band top and 2.97 eV below the conduction-band bottom. It takes more than one electron at once (negative U), and there the charge −1 lies 0.26 eV higher.", "Counting from the valence-band top, the study from r²SCAN's energies, in the same gap, has (+2/+1) at 0.78 eV; (+1/0) at 0.94 eV; (0/−2) at 2.37 eV.", "At a charge of −2, it has 1 Ga at 1.94 Å and 5 La at 2.64 to 2.82 Å. At a charge of 0, it has 1 O at 1.49 Å. At a charge of +2, it has 2 O at 1.48 Å.", "At a charge of +2, HSE06 leaves a force of 1.3 eV/Å, net of any in the perfect cell, on an atom, so that state might gain up to some tenths of an eV by relaxing.", "Much of the conduction-band bottom lies on La, whose 4f levels r²SCAN misplaces, so the defect's levels are less sure than usual.", "HSE06 often makes so wide a gap too narrow, by a few tenths of an eV or, in the widest, by over 2 eV, so levels may lie further from one edge or both than is given, and one just inside the true gap may be missed."]}, "run_times": {"this_property": ["Our DFT code, r²SCAN single point (20 atoms, 32 k-points): 17 s on 4 vCPUs (AMD EPYC).", "Our DFT code, HSE06 single point with band energies (20 atoms, 16 k-points, bands at 1 k-point): 1.8 min on 16 vCPUs (AMD EPYC).", "Our DFT code, r²SCAN single point with band energies (20 atoms, 54 k-points, bands at 4 k-points): 24 s on 4 vCPUs (AMD EPYC).", "Our DFT code, r²SCAN DFPT Γ-point phonons, permittivity and Born charges with their ground state (20 atoms, 32 k-points, further k-points of its own for the field's response): 55 s on 16 vCPUs (AMD EPYC).", "pydefect, finite-size charge corrections, 21 runs: 2 to 3 s each on 4 vCPUs, summing to 44 s.", "Its runs, timed or not, include those on the perfect crystal, and the semilocal search for the defect's structures."]}}